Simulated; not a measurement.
{"fragment": "Co(iPr-dad)2", "formula": "CoC16H32N4", "abbreviations": {"iPr-dad": "1,4-diisopropyl-1,4-diazabutadiene, C8H16N2"}, "face": "CoAl(110)", "about": "Part of a network of reactions for the thermal atomic layer deposition of CoAl on itself. The slab was cut from the crystal at rev-vdW-DF2's lattice (a = 2.839 Å), and is 6.2 Å thick, with its lowest 50% of atoms held and Al and Co outermost. It's the face that NiAl and RhAl have lowest in rev-vdW-DF2, and its surface energy is 5% above that of CoAl's own lowest, (210), at the middle of the film's range of chemical potentials. In rev-vdW-DF2's tests of this slab with Cl, CO and an adatom, a finer k-mesh than the energies' moved an energy of adsorption by up to 0.02 eV (0.8%), a wider cell (where the site was the same) by 0.006 eV (0.3%), and more held layers by 0.04 eV (1.9%), where the percentages are of those energies' mean size. The clean slab has no moment in rev-vdW-DF2, but r²SCAN+rVV10 has a magnetic state that is 41 meV an atom lower, which isn't used.", "method": "Plane-wave PAW DFT. rev-vdW-DF2 made the structures and vibrations, from starts that learned potentials proposed, and r²SCAN+rVV10, optB88-vdW and RPBE are single points on those structures. optB88-vdW is close kin to rev-vdW-DF2, so their agreement shows little, and RPBE has no dispersion, so it binds large fragments too weakly. A star marks what is adsorbed. Each fragment is alone in its cell on a clean face, where a film that grows is crowded and rough. Energies are electronic, with no zero-point energy unless they say so. The slab is Al56Co56, with its lowest 56 atoms held, in a cell of 1.60 nm² by 27.5 Å, with a dipole correction. Its k-mesh is 2×2 shifted for structures and 2×2 shifted for energies, which are extrapolated from a Gaussian smearing of 0.2 eV. Each energy had a search for lower electronic states. rev-vdW-DF2's also tested for a magnet, and the other methods have spin only where it found one. Free molecules and solids were relaxed in rev-vdW-DF2 too, in cells and meshes of their own, and each method has one cutoff for them and the slab. Atoms count as bonded within 1.22 times the sum of their covalent radii plus 0.1 Å, and hollows of different stacking aren't told apart. Wavenumbers are with the slab held still, so by the reduced mass the stretch of a bond to one of its atoms is too low, by up to about half where that atom is much the lighter.", "search": "The learned potential PET-MAD relaxed 112 starts, which were made by bringing the free molecule down onto the face, so a form that lies behind a barrier isn't among them. It then tried 96 changes to the lowest. Another learned potential relaxed 144 more starts. DFT relaxed 5 of the proposed structures. Its state came from none of those searches' starts, but from a second search or a saddle's descent. Its metal stayed off the slab. ", "known_errors": ["Against 9 binding energies of H, O and small molecules on Ru, Rh and Ir, derived from measurements, the mean absolute error was 0.33 eV (29% of the mean size) in rev-vdW-DF2, 0.49 (43%) in r²SCAN+rVV10, 0.33 (29%) in optB88-vdW and 0.29 (25%) in RPBE. In rev-vdW-DF2, all of them were too strong. RPBE's error is mostly that of NH₃ and two alkanes, which it binds too weakly or not at all. In rev-vdW-DF2, 7 differences between them of over 0.2 eV (0.61 on average) were 25% off, and 100% had the right sign. So rev-vdW-DF2 missed our pass mark (0.2 eV and 25%, with differences under 50% off and 85% right in sign). Trends between faces are barely tested. No measured case had a halogen, a precursor or a large ligand, or was on Mo or a compound.", "In all 26 whole reactions that were checked against tabulated enthalpies (of metal halides, carbonyls and RuO₄), all four methods put the way from the gaseous precursor to the film too far uphill, by a mean 1.6 to 1.9 eV a molecule (47% to 57% of the mean size). Their spread doesn't show this error, and how it's shared among the steps is unknown.", "A random 75 early fragments were searched again, about three times as hard and from another seed. In rev-vdW-DF2 that found a state over 0.1 eV lower (3% of a mean formation energy) in 6 of them, by at most 0.8 eV. The larger ones among them had had about 50 to 65 starts on PET-MAD, where later ones have 112."], "adsorption_energy_eV": {"reaction": "Co(iPr-dad)2(g) → Co(iPr-dad)2*", "unpaired_electrons_in_the_gas": 1, "rev-vdW-DF2": -2.33, "r²SCAN+rVV10": -2.47, "optB88-vdW": -2.32, "RPBE": 1.42, "range": "3.89 eV, 182% of their mean size (0.15 eV without RPBE)", "signs": "differ, but only by RPBE's"}, "formation_energy_eV": {"reaction": "Co(solid) + 16 CH4(g) + 4 NH3(g) → Co(iPr-dad)2* + 22 H2(g)", "rev-vdW-DF2": 13.69, "r²SCAN+rVV10": 15.38, "optB88-vdW": 13.31, "RPBE": 21.04, "range": "7.73 eV, 49% of their mean size (2.07 eV without RPBE)", "signs": "agree"}, "desorption": {"about": "Whole, by detailed balance with an ideal gas, assuming that every collision sticks with no barrier, on 15 sites a nm². It may react sooner. The adsorbate's atoms vibrate harmonically on a rigid slab, with imaginary modes and those under 50 cm⁻¹ raised to that, which understates the entropy of what is loosely bound.", "°C": [200, 300, 400], "rev-vdW-DF2_zero_point_change_on_adsorbing_eV": 0.0, "free_energy_of_adsorption_at_10_Pa_eV": {"rev-vdW-DF2": [-0.49, -0.09, 0.29], "r²SCAN+rVV10": [-0.62, -0.23, 0.15], "optB88-vdW": [-0.47, -0.08, 0.31]}, "log10_rate_constant_per_s": {"rev-vdW-DF2": [-1.5, 2.8, 5.8], "r²SCAN+rVV10": [-3.0, 1.5, 4.7], "optB88-vdW": [-1.3, 2.9, 5.9], "range": [1.7, 1.4, 1.2]}, "unbound_at_this_structure_or_too_weakly_bound_for_a_rate_in": ["RPBE"]}, "in_rev-vdW-DF2": {"bonded": "Co to 1 Al and 1 Co; N to 1 Co; C to 1 Al and 1 Co; N to 1 Al; C to 1 Co", "bonds_to_the_slab_Å": {"Co1–Co(s)": [2.67], "Co1–Al(s)": [2.78], "N12–Co(s)": [1.99], "C13–Co(s)": [2.09], "C13–Al(s)": [2.53], "N38–Al(s)": [2.0], "C39–Co(s)": [2.09]}, "own_bonds_Å": {"C2–C6": 1.53, "C6–C8": 1.54, "Co1–N12": 2.03, "C6–N12": 1.51, "N12–C13": 1.41, "C13–C15": 1.45, "Co1–N17": 1.96, "C15–N17": 1.31, "N17–C18": 1.5, "C18–C20": 1.53, "C18–C24": 1.53, "C28–C32": 1.52, "C32–C34": 1.54, "Co1–N38": 1.95, "C32–N38": 1.5, "N38–C39": 1.47, "C39–C41": 1.43, "Co1–N43": 1.94, "C41–N43": 1.32, "N43–C44": 1.48, "C44–C46": 1.53, "C44–C50": 1.53}, "bader_charge_e": -1.17, "bader_charges_e": {"Co1": 0.79, "C2": 0.0, "C6": 0.31, "C8": 0.01, "N12": -0.99, "C13": 0.07, "C15": 0.44, "N17": -1.07, "C18": 0.32, "C20": 0.03, "C24": 0.0, "C28": -0.0, "C32": 0.33, "C34": 0.02, "N38": -1.19, "C39": -0.01, "C41": 0.42, "N43": -1.08, "C44": 0.33, "C46": 0.01, "C50": 0.02}, "work_function_eV": {"clean": 5.01, "with_it": 3.4}, "d_band_centre_of_the_bonded_atoms_when_clean_eV": -0.72, "largest_move_of_a_slab_atom_Å": 0.29, "wavenumbers_cm-1": "40 54 66 72 75 82 90 115 120 127 132 138 147 152 163 166 174 197 200 216 228 235 248 255 266 271 278 282 291 303 306 322 327 331 340 350 385 398 401 413 418 458 464 493 501 528 544 578 596 611 624 675 684 726 771 793 804 830 845 846 853 888 899 900 901 904 916 920 922 928 935 938 964 985 1033 1045 1056 1080 1086 1101 1104 1106 1109 1117 1129 1134 1145 1148 1153 1232 1243 1264 1271 1280 1290 1301 1303 1308 1316 1318 1329 1330 1339 1344 1350 1351 1354 1359 1360 1369 1374 1418 1420 1421 1423 1428 1429 1432 1435 1440 1441 1443 1449 1452 1459 1484 1497 2702 2719 2844 2895 2919 2925 2928 2935 2936 2937 2939 2944 2946 2963 2985 2986 2993 2994 2998 3001 3001 3002 3007 3013 3016 3017 3026 3038 3039 3044 3103 3136", "poses_and_their_eV_above_it_on_the_structures_mesh": [["Co to 1 Al and 1 Co; N to 1 Co; C to 1 Al and 1 Co; N to 1 Al; C to 1 Co", 0.0], ["Co to 2 Al; N to 1 Co; C to 1 Co (×2); N to 1 Al; H to 1 Co", 0.26], ["N to 1 Co; C to 1 Co (×2); N to 1 Al; H to 1 Co", 0.37], ["N to 1 Co; C to 1 Co (×2); N to 1 Al; H to 1 Co", 0.4], ["H to 1 Co; N to 1 Al; C to 1 Co (×2); N to 1 Co", 0.48]], "structure_Å": "Co1 0.00 0.00 2.42; C2 3.94 2.10 2.82; H3 4.58 1.29 3.21; H4 4.19 3.02 3.36; H5 4.25 2.28 1.76; C6 2.45 1.83 2.96; H7 1.95 2.78 2.71; C8 2.18 1.44 4.42; H9 1.13 1.19 4.60; H10 2.79 0.56 4.68; H11 2.47 2.26 5.10; N12 1.84 0.79 2.06; C13 2.71 -0.29 1.84; H14 3.78 -0.14 2.07; C15 2.27 -1.53 2.46; H16 3.02 -2.30 2.69; N17 1.04 -1.58 2.93; C18 0.83 -2.69 3.91; H19 -0.25 -2.76 4.08; C20 1.50 -2.32 5.24; H21 2.59 -2.31 5.13; H22 1.23 -3.05 6.01; H23 1.18 -1.32 5.58; C24 1.30 -4.06 3.43; H25 0.96 -4.82 4.16; H26 0.87 -4.33 2.45; H27 2.39 -4.14 3.35; C28 -0.95 4.18 2.77; H29 -2.02 4.35 2.59; H30 -0.62 4.88 3.55; H31 -0.37 4.45 1.85; C32 -0.63 2.75 3.18; H33 0.42 2.73 3.45; C34 -1.41 2.39 4.46; H35 -1.17 1.38 4.82; H36 -1.14 3.11 5.25; H37 -2.50 2.45 4.31; N38 -0.81 1.75 2.08; C39 -2.24 1.59 1.79; H40 -2.88 2.48 1.98; C41 -2.72 0.40 2.43; H42 -3.80 0.25 2.58; N43 -1.82 -0.48 2.85; C44 -2.31 -1.64 3.63; H45 -1.76 -2.51 3.24; C46 -3.80 -1.98 3.49; H47 -4.46 -1.21 3.92; H48 -4.07 -2.15 2.44; H49 -3.99 -2.92 4.03; C50 -1.99 -1.41 5.11; H51 -2.66 -0.63 5.52; H52 -0.96 -1.06 5.26; H53 -2.13 -2.33 5.70; Al(s) -0.25 1.61 0.16; Co(s) -0.24 -0.89 -0.10; Co(s) 2.10 0.67 0.09; Al(s) 2.08 -1.79 -0.10; Co(s) -2.66 2.33 -0.12"}, "run_times": ["a search for a fragment's poses with the learned potential PET-MAD (165 atoms): 2,307 s on 16 vCPUs (AMD EPYC).", "relaxations with a learned potential, and not DFT (165 atoms): 51 s on one shared H100.", "rev-vdW-DF2 relaxation of a slab, 6 runs (112 to 165 atoms): 90 to 1,689 s each on 16 vCPUs (AMD EPYC, AMD EPYC 9755, Intel Xeon).", "rev-vdW-DF2 single point on a slab, with a search for lower electronic states, 3 runs (112 to 165 atoms): 52 to 1,877 s each on 16 vCPUs (AMD EPYC, AMD EPYC 9755).", "r²SCAN+rVV10 single point on a slab, with a search for lower electronic states, 2 runs (112 to 165 atoms): 224 to 524 s each on 16 vCPUs (AMD EPYC, AMD EPYC 9755).", "optB88-vdW single point on a slab, with a search for lower electronic states, 2 runs (112 to 165 atoms): 51 to 138 s each on 16 vCPUs (AMD EPYC, AMD EPYC 9755).", "RPBE single point on a slab, with a search for lower electronic states, 2 runs (112 to 165 atoms): 48 to 111 s each on 16 vCPUs (AMD EPYC, AMD EPYC 9755).", "rev-vdW-DF2 force constants of an adsorbate by finite differences in the DFT code, 9 runs (165 atoms): 1,449 to 3,859 s each on 16 vCPUs (AMD EPYC 9755, Intel Xeon 6975P-C)."]}